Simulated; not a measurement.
{"formula": "MgMn2(PO4)2F2", "space_group": "P1", "property": "effective masses", "method": {"name": "r²SCAN+U without spin–orbit coupling or phonons, as the bare bands' conductivity masses, averaged over each edge's carriers at 300 K", "program": "The DFT code and BoltzTraP2 26.3.1"}, "notes": ["A carrier's mass is the harmonic mean over directions.", "The distance to the next band is the least at one k-point, among the states within 0.1 eV of the edge.", "A density-of-states mass is that of one band with both spins which would hold as many carriers.", "The moments are held in their order, which a real crystal may have lost at 300 K. Another order, even of nearly the same energy, can halve or double a heavy mass.", "Values are capped at 50 mₑ. A heavier mass is only rough, and the interpolation's noise can make it far too light.", "These masses can depend strongly on the U, and with the same U two codes differed by a quarter in one of our tests. Real carriers in such a crystal may hop as small polarons, which are left out.", "Coordinates of k are in the reciprocal axes of the conventional cell.", "The remaining notes are on the crystal's structure and ground state.", "In our tests on oxides, the gap in r²SCAN with a U missed measured ones by 0.5 eV on average, and was about as often too wide as too narrow.", "r²SCAN+U can choose the wrong magnetic order, or give one to a crystal that really has none."], "caution": "Some of these results are doubtful; see the notes after them.", "structure": {"cell": {"a": 5.187, "b": 5.238, "c": 7.266, "alpha": 102, "beta": 109.03, "gamma": 103.29}, "sites": [["Mg", "1a", 0, 0, 0], ["Mn", "1a", -0.0373, 0.629, 0.3143], ["Mn", "1a", 0.4442, 0.1099, 0.7936], ["P", "1a", 0.3632, 0.6682, 0.0464], ["P", "1a", 0.5581, 0.5615, 0.5732], ["O", "1a", 0.2233, 0.7848, 0.1916], ["O", "1a", 0.2304, 0.4784, 0.4582], ["O", "1a", 0.2622, 0.8113, 0.8806], ["O", "1a", 0.2528, 0.3545, 0.9698], ["O", "1a", 0.6285, 0.3956, 0.7243], ["O", "1a", 0.6895, 0.8637, 0.7104], ["O", "1a", 0.6863, 0.4922, 0.4149], ["O", "1a", 0.6963, 0.7721, 0.138], ["F", "1a", 0.1296, -0.0078, 0.5508], ["F", "1a", 0.7771, 0.2421, 0.0549]], "relaxed_in": "r²SCAN+U (U = 1.7 eV on Mn)", "starting_structure": "a calculated one from the Materials Project"}, "values": {"electron_mass_mₑ": 6.0, "electron_masses_by_direction_mₑ": {"along a": 2.4, "at 10° from [01−1]": 15, "at 24° from the normal to the ac plane": "over 50"}, "electron_density_of_states_mass_mₑ": 7.3, "effective_density_of_conduction_states_at_300_K_per_cm3": 5e+20, "conduction_bottom_at": "zone-boundary point k = (−0.5, 0.5, 0.5)", "distance_to_the_next_conduction_band_of_its_spin_eV": 0.08, "distance_to_the_conduction_bottom_of_the_other_spin_eV": 2.04, "hole_mass_mₑ": 3.6, "hole_masses_by_direction_mₑ": {"at 24° from [111]": 1.9, "at 6° from [1−11]": 4.4, "at 16° from a": 14}, "hole_density_of_states_mass_mₑ": 2.9, "effective_density_of_valence_states_at_300_K_per_cm3": 1.3e+20, "valence_top_at": "zone-boundary point k = (0.5, 0, −0.5)", "distance_to_the_next_valence_band_of_its_spin_eV": 0.51, "distance_to_the_valence_top_of_the_other_spin_eV": 0.86}, "ground_state": {"method": "r²SCAN+U", "program": "dft", "energy_above_hull_meV_per_atom": 67, "magnetic_order": "ferromagnetic", "kind_of_order_is_decided_in_this_method": false}, "notes_on_the_results": {"notes": ["Electrons, whose edge lies at the zone-boundary point k = (−0.5, 0.5, 0.5): 2.40 mₑ along a, 14.9 at 10° from [01−1] and 54 at 24° from the normal to the ac plane, with a harmonic mean of 5.96. Their density-of-states mass, that of one band with both spins which would hold as many carriers as all their valleys do, is 7.32 mₑ. At the edge's own wavevector, the next band of its spin lies 0.10 eV higher. Among the states within 0.1 eV of the edge, that vertical distance falls to about 0.08 eV. The other spin's edge lies about 2.04 eV higher.", "The gap of these bands, 1.42 eV, is well under HSE06's, 3.06, but HSE06 can overstate the gaps of such compounds, so either may be the nearer.", "The remaining notes are on the crystal's structure and ground state.", "The crystal's relaxation moved far from the starting structure.", "Another structure of this formula, one from the Materials Project in space group P-1, lies 11 meV per atom below the crystal.", "The magnetic order is undecided, since the lowest states are too close to rank with confidence.", "The gap depends on the order: in r²SCAN+U and on the same k-points, another state, with opposed spins and no net moment, has a gap that is 0.31 eV wider."], "on_the_method": {"known_error": "We have no test on magnets or on bands as narrow as its electrons' and holes', whose masses depend strongly on the functional and the U, and whose real carriers often hop as small polarons."}}, "run_times": {"this_property": ["r²SCAN+U single point with band energies, 4 runs (15 atoms, 270 k-points, spin-polarised): from 39 s (bands at 162 k-points) to 78 s (bands at 320 k-points) on 16 vCPUs (AMD EPYC), summing to 3.9 min.", "BoltzTraP2, band interpolation and Boltzmann transport (15 atoms, 3 bands, 418 irreducible k-points): 4 s on 4 vCPUs (AMD EPYC).", "Together these used 63 vCPU-minutes."]}}